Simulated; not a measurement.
{"formula": "Y6S5", "space_group": "C2/m", "property": "optical response and colour of a metal", "method": {"name": "r²SCAN", "program": "dft", "known_error": "In our tests on 21 metals, its reflectance near 633 nm missed the measured one by 4 percentage points in the median, but by 19 to 28 in copper, TiN and AuAl₂, and in an earlier test by 38 in VN."}, "notes": ["The spectrum is that of independent particles, without local fields or spin–orbit coupling. The free electrons' damping isn't calculated, but taken as 0.1 eV. The transitions between bands are smeared by 0.1 eV, and their lifetimes, which would smooth peaks and dips, are left out.", "A reflectance is a flat surface's at normal incidence, and the colour is that of its mirror reflection in daylight. They and ε are means over polarisations. The film is free-standing and has that mean ε, and the sunlight is AM1.5G. The sphere is far smaller than the wavelength, and a value for a range is a mean over photon energy.", "The lowest plasmon is taken as the first energy at which ε₁ rises through zero with an ε₂ under 2, or under 5 if that zero is sharp. The strongest peak of energy loss can lie far higher. Over 8 eV ε₁ often grazes zero, so the plasmon can be many eV wide, and another zero could have counted. Its energy hasn't been tested against measurement."], "values": {"unscreened_plasma_energy_of_free_electrons_eV": 2.81, "least_unscreened_plasma_energy_over_polarisations_eV": 2.62, "polarisation_of_plasmon_and_onset": "in the direction in which the crystal conducts best", "lowest_plasmon_eV": 12.97, "interband_onset_eV": null, "reflectance_percent": {"450 nm": 50, "550 nm": 65, "633 nm": 69, "650 nm": 70}, "permittivity_at_633_nm": {"ε1": -10, "ε2": 9.0}, "interband_ε2": {"0.5 eV": 75, "0.75 eV": 51, "1 eV": 42, "1.25 eV": 29, "1.5 eV": 20, "2 eV": 8.4, "3 eV": 3.5, "5 eV": 2.6}, "plasmonic_quality_−ε1/ε2_at_633_nm": 1.1, "colour_CIELAB": {"L*": 84, "a*": 0, "b*": 14, "C*": 14}, "sunlight_absorbed_by_an_opaque_piece_percent": 35, "daylight_through_a_10_nm_film_percent": 49, "width_of_hyperbolic_range_eV": 0.0, "absorption_of_a_small_sphere_in_water_um2_per_um3": {"400 to 700 nm": 46, "700 to 1350 nm": 5.0}, "mean_interband_ε2_from_800_to_2500_nm": 41}, "structure": {"cell": {"a": 6.728, "b": 11.633, "c": 6.728, "beta": 109.52}, "sites": [["Y", "4i", 0.2487, 0, 0.7541], ["Y", "8j", 0.2496, 0.1679, 0.2501], ["S", "2a", 0, 0, 0], ["S", "4g", 0, 0.3315, 0], ["S", "4h", 0, 0.1657, 0.5]], "relaxed_in": "r²SCAN", "starting_structure": "a calculated one from the Alexandria database"}, "ground_state": {"method": "r²SCAN", "program": "dft", "energy_above_hull_meV_per_atom": 0, "magnetic_order": "none"}, "notes_on_the_results": {"notes": ["The free electrons' plasma energy is 2.81 eV (3.0 at 12° from a, 2.8 along b and 2.6 at 32° from c). The plasmon is given for light polarised in the direction in which the crystal conducts best. That polarisation's ε₁ first rises through zero at 3.75 eV, but with an ε₂ of 2.2 that is too damped to count as a plasmon. With such a loss a zero counts only if its width is under a fifth of its energy, and this one's width is 1.41 eV. The lowest zero that is sharp, or has little loss, is the plasmon at 12.97 eV.", "For light polarised in the direction in which the crystal conducts best, the ε₂ of the transitions between bands is already over 1 at 0.3 eV, the lowest energy that is looked at, so no onset is given. A clear window, in which it stays under 1 just above the plasmon, is looked for only where the plasmon lies under 5 eV.", "At 633 nm, depending on the polarisation, the reflectance runs from 68 to 71%, a contrast of 3 points.", "Between 0.5 and 5 eV, a small sphere of it in water absorbs with its most prominent peak at 2.92 eV, where its cross-section for each volume is 76 μm² per μm³ and ε is −2.6 + 3.3i for the polarisation that absorbs most. The sphere's plasmon needs ε₁ near −3.5 and a small ε₂.", "From 0.64 eV to 0.96 eV, ε₁ is negative for one polarisation and positive for another, and that is the widest of several such stretches. But to count as hyperbolic it has to be larger in size than ε₂ in both, and no such range is 0.05 eV wide. Within that stretch it comes nearest at 0.82 eV, where ε is −18 + 48i at 31° from a and 4.0 + 48i at 50° from c."]}, "run_times": {"this_property": ["r²SCAN single point with independent-particle optics (11 atoms, 256 k-points, 128-point k-mesh for the optics, 150 bands, k·p interpolation between the k-points): 47 s on 16 vCPUs (AMD EPYC)."]}}